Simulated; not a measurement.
{"formula": "RbAgH2Br4", "space_group": "I222", "property": "effective masses", "method": {"name": "r²SCAN+rVV10 without spin–orbit coupling or phonons, as the bare bands' conductivity masses, averaged over each edge's carriers at 300 K", "program": "The DFT code and BoltzTraP2 26.3.1", "known_error": "We have no test on bands as narrow as its holes', whose masses depend strongly on the functional, and whose real carriers often hop as small polarons, while in our tests the electrons' masses of 12 semiconductors were 8% off HSE06's."}, "notes": ["A carrier's mass is the harmonic mean over directions.", "The distance to the next band is the least at one k-point, among the states within 0.1 eV of the edge.", "Coordinates of k are in the reciprocal axes of the conventional cell.", "The remaining notes are on the crystal's structure and ground state.", "r²SCAN+rVV10 puts Cu's and Ag's filled d levels too high, so such a compound's gap is typically 1 to 2 eV too narrow, and can close."], "values": {"electron_mass_mₑ": 0.38, "electron_masses_by_direction_mₑ": {"along a": 0.32, "along b": 0.42, "along c": 0.43}, "electron_density_of_states_mass_mₑ": 0.38, "effective_density_of_conduction_states_at_300_K_per_cm3": 5.8e+18, "conduction_bottom_at": "Γ", "distance_to_the_next_conduction_band_eV": 2.29, "hole_mass_mₑ": 3.4, "hole_masses_by_direction_mₑ": {"along a": 2.5, "along b": 3.9, "along c": 4.7}, "hole_density_of_states_mass_mₑ": 4.9, "effective_density_of_valence_states_at_300_K_per_cm3": 2.7e+20, "valence_top_at": "zone-boundary point k = (0, 0, 1)", "distance_to_the_next_valence_band_eV": 0.38}, "structure": {"cell": {"a": 6.295, "b": 7.946, "c": 8.5}, "sites": [["Rb", "2a", 0, 0, 0], ["Ag", "2c", 0, 0, 0.5], ["H", "4j", 0, 0.5, 0.1803], ["Br", "8k", 0.2014, 0.3563, 0.8109]], "relaxed_in": "r²SCAN+rVV10", "starting_structure": "a calculated one from the Alexandria database"}, "ground_state": {"method": "r²SCAN+rVV10", "program": "dft", "energy_above_hull_meV_per_atom": 24, "magnetic_order": "none"}, "run_times": {"this_property": ["r²SCAN+rVV10 single point with band energies, 2 runs (8 atoms, 45 k-points): 23 s (bands at 71 k-points) and 27 s (bands at 51 k-points) on 4 vCPUs (Intel Xeon).", "r²SCAN+rVV10 single point with band energies, 4 runs (8 atoms, 45 k-points): from 11 s (bands at 320 k-points) to 26 s (bands at 254 k-points) on 16 vCPUs (Intel Xeon), summing to 75 s.", "BoltzTraP2, band interpolation and Boltzmann transport (8 atoms, 3 bands, 626 irreducible k-points): 15 s on 4 vCPUs (AMD EPYC).", "Together these used 24 vCPU-minutes."]}}